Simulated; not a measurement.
{"formula": "Cs3CuF6", "space_group": "C2/m", "property": "relaxed structure and formation energy", "method": {"name": "r²SCAN", "program": "dft", "known_error": "On oxides and halides in our tests, it missed measured formation enthalpies by 0.07 eV per atom and volumes by 1% on average. Its competing phases and elements may have used any of our builds. Put on one zero, their energies agreed within 0.13 meV per atom in nine of ten, but about one magnetic run in fifty ended in another state."}, "notes": ["The hull is built from a list of measured and predicted phases of these elements, in the same method. Most of those were relaxed by a learned potential and then loosely by DFT, which in a few left the potential's cell as it was.", "In our tests the cohesive energies of 22 transition metals missed by 0.4 eV per atom on average, and a compound carries its elements' errors in proportion.", "A label such as Cs1 counts that element's sites, in the structure's order.", "The formation energy is relative to bcc Cs, fcc Cu and F₂ molecules.", "Its gap is called direct or indirect in the zone of the magnetic cell, which is twice as large as the crystal's primitive cell and folds its bands.", "r²SCAN can choose the wrong magnetic order, or give one to a crystal that really has none."], "caution": "Some of these results are doubtful; see the notes after them.", "structure": {"cell": {"a": 11.374, "b": 6.51, "c": 6.72, "beta": 124.85}, "sites": [["Cs", "2a", 0, 0, 0], ["Cs", "4i", 0.2451, 0, 0.7422], ["Cu", "2d", 0, 0.5, 0.5], ["F", "4i", 0.3003, 0, 0.2522], ["F", "8j", 0.0276, 0.2937, 0.3304]], "relaxed_in": "r²SCAN", "before_relaxation": {"source": "a calculated one from the Alexandria database", "space_group": "P-1", "cell": {"a": 6.594, "b": 6.616, "c": 6.747, "alpha": 61.53, "beta": 61.1, "gamma": 60.89}, "sites": [["Cs", "1a", 0, 0, 0], ["Cs", "2i", 0.2459, 0.253, 0.2594], ["Cu", "1h", 0.5, 0.5, 0.5], ["F", "2i", 0.2586, 0.7123, 0.335], ["F", "2i", 0.2902, 0.6441, 0.7566], ["F", "2i", 0.3401, 0.255, 0.6672]]}}, "values": {"formation_energy_eV_per_atom": -2.552, "energy_above_hull_meV_per_atom": 0, "cohesive_energy_eV_per_atom": 3.67, "band_gap_eV": 2.29, "gap_is_direct": true, "least_direct_gap_eV": 2.29, "density_g_per_cm3": 4.69, "volume_Å3_per_atom": 20.42, "magnetic_order": "antiferromagnetic", "kind_of_order_is_decided_in_this_method": true, "net_moment_μB_per_formula_unit": 0.0, "dimensions_of_bonding": 3, "is_polar": false, "nearest_neighbours_Å": {"Cu–F": 1.9, "Cs–F": 2.81}, "neighbours": {"Cs1": "6 F at 2.81 Å [CsF₆ octahedron, angles 86 to 94°]", "Cs2": "12 F at 3.10 to 3.69 Å [distorted CsF₁₂ cuboctahedron]", "Cu": "6 F at 1.90 Å [CuF₆ octahedron]", "F1": "1 Cu at 1.90 Å and 5 Cs at 2.81 to 3.69 Å", "F2": "1 Cu at 1.90 Å and 5 Cs at 2.81 to 3.64 Å"}, "shortest_distances_of_other_pairs_Å": {"Cs–Cu": 3.98}, "lowest_mixture_of_other_formulas": [{"formula": "Cs2CuF5", "space_group": "P4/mmm", "share_of_atoms": 0.8, "formation_energy_eV_per_atom": -2.442, "structure_is_from": "Alexandria"}, {"formula": "CsF", "space_group": "Fm-3m", "share_of_atoms": 0.2, "formation_energy_eV_per_atom": -2.856, "structure_is_from": "the Materials Project"}], "energy_above_that_mixture_meV_per_atom": -26}, "notes_on_the_results": {"notes": ["DFT reaches this structure both by itself and after a learned potential has taken the relaxation's first steps. No distortion of lower symmetry was looked for, except any that an order of spins or orbitals brings, so the crystal may be unstable against one.", "The crystal's relaxation began in space group P-1 with 10 atoms in the primitive cell, and ended within 0.03 Å of the higher symmetry of space group C2/m.", "Another structure of this formula, one from Alexandria in space group P-1, is level with the crystal, and has nearly the same volume.", "Without a U, the gap in r²SCAN of a compound with moments on an open d shell can be several times too narrow."]}, "run_times": {"relaxation_and_ground_state": ["The learned potential PET-MAD, first guess at the structure, which DFT may not use (10 atoms): 14 s on 4 vCPUs (AMD EPYC).", "r²SCAN single point, 9 runs (10 atoms): from 6 s (3×3×3 k-mesh, light settings) to 30 s (48 k-points, spin-polarised) on 4 vCPUs (Intel Xeon), summing to 2.1 min.", "r²SCAN single point, 6 runs (20 atoms, spin-polarised): from 4 s (18 k-points, light settings) to 17 s (108 k-points) on 16 vCPUs (AMD EPYC), summing to 41 s.", "r²SCAN relaxation, 5 runs (spin-polarised): from 9 s (10 atoms, 108 k-points, 2 steps) to 60 s (10 atoms, 5×5×5 k-mesh, 13 steps) on 16 vCPUs, summing to 1.9 min.", "r²SCAN single point with band energies, 2 runs (20 atoms, 108 k-points, spin-polarised): 35 s (bands at 108 k-points) and 41 s (bands at 67 k-points) on 16 vCPUs.", "Together these used 71 vCPU-minutes."]}}